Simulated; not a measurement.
{"formula": "Mg4RuGa5", "space_group": "I4mm", "property": "optical response and colour of a metal", "method": {"name": "r²SCAN", "program": "dft", "known_error": "In our tests on 21 metals, its reflectance near 633 nm missed the measured one by 4 percentage points in the median, but by 19 to 28 in copper, TiN and AuAl₂, and in an earlier test by 38 in VN."}, "notes": ["The spectrum is that of independent particles, without local fields or spin–orbit coupling. The free electrons' damping isn't calculated, but taken as 0.1 eV. The transitions between bands are smeared by 0.1 eV, and their lifetimes, which would smooth peaks and dips, are left out.", "A reflectance is a flat surface's at normal incidence, and the colour is that of its mirror reflection in daylight. They and ε are means over polarisations. The film is free-standing and has that mean ε, and the sunlight is AM1.5G. The sphere is far smaller than the wavelength, and a value for a range is a mean over photon energy.", "The lowest plasmon is taken as the first energy at which ε₁ rises through zero with an ε₂ under 2, or under 5 if that zero is sharp. The strongest peak of energy loss can lie far higher. Over 8 eV ε₁ often grazes zero, so the plasmon can be many eV wide, and another zero could have counted. Its energy hasn't been tested against measurement."], "values": {"unscreened_plasma_energy_of_free_electrons_eV": 3.77, "least_unscreened_plasma_energy_over_polarisations_eV": 3.4, "polarisation_of_plasmon_and_onset": "along c", "lowest_plasmon_eV": 13.98, "interband_onset_eV": null, "reflectance_percent": {"450 nm": 67, "550 nm": 67, "633 nm": 65, "650 nm": 66}, "permittivity_at_633_nm": {"ε1": -8.0, "ε2": 32}, "interband_ε2": {"0.5 eV": 28, "0.75 eV": 34, "1 eV": 43, "1.25 eV": 54, "1.5 eV": 49, "2 eV": 31, "3 eV": 17, "5 eV": 4.3}, "plasmonic_quality_−ε1/ε2_at_633_nm": 0.25, "colour_CIELAB": {"L*": 85, "a*": 0, "b*": 0, "C*": 1}, "sunlight_absorbed_by_an_opaque_piece_percent": 35, "daylight_through_a_10_nm_film_percent": 14, "width_of_hyperbolic_range_eV": 0.0, "absorption_of_a_small_sphere_in_water_um2_per_um3": {"400 to 700 nm": 9.7, "700 to 1350 nm": 2.6}, "mean_interband_ε2_from_800_to_2500_nm": 43}, "structure": {"cell": {"a": 9.071, "c": 4.655}, "sites": [["Mg", "8d", 0.2989, 0, 0], ["Ru", "2a", 0, 0, 0.272], ["Ga", "2a", 0, 0, 0.7776], ["Ga", "8c", 0.1868, 0.1868, 0.4469]], "relaxed_in": "r²SCAN", "starting_structure": "a calculated one from the Alexandria database"}, "ground_state": {"method": "r²SCAN", "program": "dft", "energy_above_hull_meV_per_atom": 105, "magnetic_order": "none"}, "notes_on_the_results": {"notes": ["The free electrons' plasma energy is 3.77 eV (3.4 across c and 4.4 along c). The plasmon is given for light polarised along c, where the crystal conducts best. That polarisation's ε₁ first rises through zero at 0.46 eV, but with an ε₂ of 56 that is too damped to count as a plasmon. The lowest zero that is sharp, or has little loss, is the plasmon at 13.98 eV.", "Up to 8 eV, the mean ε₂ of the transitions between bands has a local peak of 53 at 1.3 eV. For light polarised along c, the ε₂ of the transitions between bands is already over 1 at 0.3 eV, the lowest energy that is looked at, so no onset is given. A clear window, in which it stays under 1 just above the plasmon, is looked for only where the plasmon lies under 5 eV.", "At 633 nm, by axis, ε is −0.20 + 30i across c and −23 + 35i along c. Depending on the polarisation, it reflects 60% across c and 75% along c, a contrast of 15 points.", "The absorption of a small sphere of it in water has no strong, clear peak between 0.5 and 5 eV, but rises to 91 μm² per μm³ by 5 eV. The sphere's plasmon needs ε₁ near −3.5 and a small ε₂.", "From 1.36 eV to 1.77 eV, ε₁ is negative for one polarisation and positive for another, and that is the widest of several such stretches. But to count as hyperbolic it has to be larger in size than ε₂ in both, and no such range is 0.05 eV wide. Within that stretch it comes nearest at 1.57 eV, where ε is 11 + 39i across c and −18 + 66i along c."]}, "run_times": {"this_property": ["r²SCAN single point with independent-particle optics (10 atoms, 320 k-points, 80-point k-mesh for the optics, 123 bands, k·p interpolation between the k-points): 2.2 min on 4 vCPUs (Intel Xeon)."]}}